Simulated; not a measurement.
{"formula": "Au3In2Sn", "space_group": "Immm", "property": "relaxed structure and formation energy", "method": {"name": "r²SCAN", "program": "dft", "known_error": "On alloys and other crystals with few anions or none in our tests, it missed measured formation enthalpies by 0.05 eV per atom and volumes by 1.5% on average. Its competing phases and elements may have used any of our builds. Put on one zero, their energies agreed within 0.13 meV per atom in nine of ten, but about one magnetic run in fifty ended in another state."}, "notes": ["A learned potential took the relaxation's first steps, and DFT finished it. No distortion of lower symmetry was looked for, except any that an order of spins or orbitals brings, so the crystal may be unstable against one.", "The values with spin–orbit coupling rest on a further run, with no atom moved. All the others leave it out.", "The hull is built from a list of measured and predicted phases of these elements, in the same method. Most of those were relaxed by a learned potential and then loosely by DFT, which in a few left the potential's cell as it was.", "In our tests the cohesive energies of 22 transition metals missed by 0.4 eV per atom on average, and a compound carries its elements' errors in proportion.", "The states at the Fermi level are averaged over about 0.1 eV.", "A label such as Au1 counts that element's sites, in the structure's order.", "The formation energy is relative to fcc Au, tetragonal In and grey Sn.", "Our list of phases has no other structure of this formula, so none was compared.", "r²SCAN puts grey tin, the reference for Sn, about 0.1 eV per atom too far below white tin, the metal (against the real difference in Mehl et al., arXiv:2010.07168). So a metal's formation energy can be about 0.1 eV too high for each Sn atom, as our fit to measured intermetallics also finds, with a wide scatter. That changes its energy above the hull only where elemental Sn is a competing phase."], "structure": {"cell": {"a": 3.957, "b": 5.692, "c": 12.228}, "sites": [["Au", "2a", 0, 0, 0], ["Au", "4i", 0, 0, 0.3335], ["In", "4j", 0.5, 0, 0.167], ["Sn", "2d", 0.5, 0, 0.5]], "relaxed_in": "r²SCAN", "before_relaxation": {"source": "a calculated one from the Alexandria database", "space_group": "Immm", "cell": {"a": 3.692, "b": 5.779, "c": 13.197}, "sites": [["Au", "2a", 0, 0, 0], ["Au", "4i", 0, 0, 0.3337], ["In", "4j", 0.5, 0, 0.1672], ["Sn", "2d", 0.5, 0, 0.5]]}}, "values": {"formation_energy_eV_per_atom": -0.176, "energy_above_hull_meV_per_atom": 60, "cohesive_energy_eV_per_atom": 3.23, "band_gap_eV": 0.0, "states_at_fermi_level_per_eV_per_atom": 0.36, "unenhanced_sommerfeld_coefficient_mJ_per_K2_per_mol_of_atoms": 0.86, "density_g_per_cm3": 11.32, "volume_Å3_per_atom": 22.95, "magnetic_order": "none", "formation_energy_with_spin_orbit_eV_per_atom": -0.17, "band_gap_with_spin_orbit_eV": 0.0, "states_at_fermi_level_with_spin_orbit_per_eV_per_atom": 0.36, "dimensions_of_bonding": 3, "is_polar": false, "nearest_neighbours_Å": {"Au–In": 2.84, "Au–Sn": 2.84}, "neighbours": {"Au1": "4 In at 2.84 Å and 2 Sn at 2.85 Å", "Au2": "4 In (2 at 2.84 and 2 at 2.85 Å) and 2 Sn at 2.84 Å", "In": "6 Au (4 at 2.84 and 2 at 2.85 Å) [octahedron]", "Sn": "6 Au (4 at 2.84 and 2 at 2.85 Å) [octahedron]"}, "shortest_distances_of_other_pairs_Å": {"Au–Au": 3.96, "In–In": 3.96, "Sn–Sn": 3.96}, "lowest_mixture_of_other_formulas": [{"formula": "Au2InSn", "space_group": "P2_1/m", "share_of_atoms": 0.667, "formation_energy_eV_per_atom": -0.214, "structure_is_from": "Alexandria"}, {"formula": "AuIn", "space_group": "Cmcm", "share_of_atoms": 0.333, "formation_energy_eV_per_atom": -0.28, "structure_is_from": "our own calculations"}], "energy_above_that_mixture_meV_per_atom": 60}, "notes_on_the_results": {"notes": ["No lower state came from starting with parallel spins."]}, "run_times": {"relaxation_and_ground_state": ["The learned potential PET-MAD, first guess at the structure, which DFT may not use (6 atoms): 12 s on 4 vCPUs (AMD EPYC).", "r²SCAN single point, 5 runs (6 atoms): from 11 s (240 k-points, light settings) to 24 s (648 k-points) on 4 vCPUs (Intel Xeon), summing to 81 s.", "r²SCAN relaxation, 2 runs (6 atoms): 10 s (320 k-points, 8 steps) and 12 s (648 k-points, 5 steps) on 16 vCPUs (AMD EPYC).", "r²SCAN single point with band energies (6 atoms, 320 k-points, bands at 249 k-points): 6 s on 16 vCPUs (AMD EPYC).", "r²SCAN single point with density of states (6 atoms, 135 k-points, 1,080-point k-mesh for the density of states): 22 s on 4 vCPUs (Intel Xeon).", "r²SCAN+SOC single point with density of states (6 atoms, 135 k-points, 1,080-point k-mesh for the density of states): 29 s on 16 vCPUs (Intel Xeon).", "Together these used 23 vCPU-minutes."]}}